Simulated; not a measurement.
{"formula": "Rb4Ag3NpBr12", "space_group": "Im-3m", "property": "magnetic ground state among collinear orders", "method": {"name": "r²SCAN+U (U = 1 eV on Np)", "program": "dft", "known_error": "Our tests don't give its error for the magnetic order of a compound of Np or Pu, and it can choose the wrong order, or give one to a crystal that really has none."}, "notes": ["The moments are spins alone, and a site's is that within a sphere whose radius is about 0.4 of its atom's shortest bond.", "The values with spin–orbit coupling rest on a further run, with no atom moved and the spins started along c. All the others leave it out. A small change in an actinide's spin doesn't show that the coupling matters little.", "The moments on neptunium are the spins alone, without the orbital moment, which opposes the spin and is usually as large or larger. The real moments on neptunium, and their order, may be quite different, or they may vanish."], "caution": "Some of these results are doubtful; see the notes after them.", "values": {"magnetic_order": "antiferromagnetic", "kind_of_order_is_decided_in_this_method": false, "net_moment_μB_per_formula_unit": 0.0, "site_moments_μB": {"Np": [3.01, -3.01]}, "with_spin_orbit": {"sizes_of_spin_moments_μB": {"Np": 2.86}}, "without_it_on_the_same_k_points": {"sizes_of_spin_moments_μB": {"Np": 3.01}}, "list_of_orders": [{"order": "the ground state's order (spins opposed in half of the Np–Np pairs at 9.60 Å)", "energy_meV_per_magnetic_atom": -1.5}, {"order": "spins opposed in all of the Np–Np pairs at 9.60 Å", "energy_meV_per_magnetic_atom": -0.2}, {"order": "parallel spins", "energy_meV_per_magnetic_atom": 0}]}, "structure": {"cell": {"a": 11.087}, "sites": [["Rb", "8c", 0.25, 0.25, 0.25], ["Ag", "6b", 0, 0.5, 0.5], ["Np", "2a", 0, 0, 0], ["Br", "12d", 0.25, 0, 0.5], ["Br", "12e", 0.2466, 0, 0]], "relaxed_in": "r²SCAN+U (U = 1 eV on Np)", "starting_structure": "a calculated one from the Alexandria database"}, "ground_state": {"method": "r²SCAN+U", "program": "dft", "energy_above_hull_meV_per_atom": 33}, "notes_on_the_results": {"notes": ["By their coarse meshes of k-points, the list's energies can be several meV off.", "The magnetic order is undecided, since the lowest states are too close to rank with confidence. One of them has a net moment of 3.0 μB per formula unit, and the values are for another. Spins are opposed in half of the Np–Np pairs at 9.60 Å and in 2/3 at 11.09 Å. The spins form alternating (110) layers, 7.8 Å apart. With its spins parallel, the net moment is 2.98 μB per formula unit, which counts the spin outside the spheres too. The spins lie 9.6 Å or more apart and hardly couple, so they would be paramagnetic at all but the lowest temperatures.", "This is the lowest state found from nine collinear starts. The list's distances and energies, per Np, are from rougher runs with fewer k-points, on the structure relaxed from parallel spins. With the full k-points, and relaxed only where that promised a gain, this state lies 1.4 meV per Np below parallel spins. Relaxing this order promised next to no gain, so its structure is the one to which the parallel start relaxed.", "The electrons with a U may settle in several states, and this is the lowest that a search found in this cell.", "The crystal comes out as a metal with its U, which suits insulators: a U favours moments, and an order of charges or orbitals that would open a gap can be missed."]}}